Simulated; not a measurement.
{"material": "amorphous SiO₂/largely crystalline HfO₂ with an oxide layer of 75% Zr and 25% Y", "family": "dipole layers between amorphous silica and largely crystalline hafnia", "design": {"dopant": "Y", "codopant": "Zr", "share": 75}, "added_cations_1e14_per_cm2": {"Y": 1.81, "Zr": 5.44}, "method": "Learned potentials made this structure. NEP89 quenched the two films, and PET-MAD relaxed them, and then, with every mass set to 25 u, melted the middle of the stack at 5000 K, held it at 3200 K for 4.5 ps, cooled it to 1400 K in 9 ps and then to 100 K, and relaxed it. r²SCAN at 500 eV (PAW, Γ point, dipole correction) then relaxed it for up to 12 steps, towards 0.12 eV/Å. Atoms tagged 0 stayed where the potentials put them, and those tagged 2 moved as one body. The undoped stacks' and crystalline oxides' values were calculated beforehand in the DFT code, with the same PAW files. A threshold shift is the vacuum step of a blank, which is the same stack with a layer of HfO₂, less this stack's.", "check_against_measurements": "This method missed its check: for six elements, differences between mean shifts were 0.32 V off, where 0.25 was allowed and predicting no change gives 0.44. That supports a large change's direction, and not its size. The other quantities are unchecked. Measured with Y alone, in other stacks: −0.14 V for 0.1 nm of its oxide, and −0.22 V for 0.7 nm (Zheng et al., IEEE Transactions on Electron Devices, 2022). No measured shift was compared for Zr.", "limits": "There is no silicon channel, gate metal or fixed charge, and the layer was put at the interface by hand. The potentials have no explicit long-range electrostatics. PET-MAD's energies favour large dipoles more than r²SCAN's do, so it probably exaggerates differences between layers. The slab's free faces can set its gap. The melt's height is fixed by an assumed volume for each oxide, which the added thickness mostly repeats.", "note": "This is one small glass. Its step scatters from glass to glass by 0.6 to 1.2 V, depending on the layer, so only the mean of many is a prediction. A state's shares are as the DFT code divides it among the atoms, and another division would give other shares.", "zero_of_the_shifts": "The blank only adds HfO₂ to HfO₂, which should shift nothing, yet its vacuum step lies 0.26 ± 0.05 V from that of the stack with no layer, for an unknown cause. So the zero of these shifts is unsure by about that much, and those from the blank were mostly more negative than the measured ones. This layer's mean shift is negative from the blank and positive from the stack with no layer, so the calculation doesn't show which way it moves a threshold.", "threshold_shift_of_all_cells_V": {"mean": -0.12, "standard_error": 0.061, "cells": 127, "mean_from_the_stack_with_no_layer": 0.141}, "r2SCAN": {"vacuum_step_hafnia_less_silica_eV": -1.267, "slab_gap_eV": 4.247, "highest_filled_state_shares": {"O": 0.95, "Si": 0.0, "Hf": 0.04, "Zr": 0.0, "Y": 0.0}, "lowest_empty_state_shares": {"O": 0.37, "Si": 0.0, "Hf": 0.11, "Zr": 0.52, "Y": 0.0}, "threshold_shift_V": -0.322, "largest_force_left_eV_per_angstrom": 0.536, "dopants": {"Y": {"effective_coordination_number": 5.47, "oxygen_bond_angstrom": 2.304, "share_of_its_oxygens_on_Si": 0.3, "share_of_its_oxygens_on_Hf": 0.4}, "Zr": {"effective_coordination_number": 5.09, "oxygen_bond_angstrom": 2.066, "share_of_its_oxygens_on_Si": 0.23, "share_of_its_oxygens_on_Hf": 0.55}}, "Si_O_Si_bridges": 44, "oxygens_on_one_Si": 8, "O_O_bonds": 0}, "structure_from_the_learned_potentials": {"cell_angstrom": [10.5, 10.5, 29.0], "elements": "O Si O O Si O O O O O O O Si Si O O Si Si O O Si O O O O O O Si Si O Si Si O Si Si Si O Si O O O Si Si O O O O O Si Si O O Si Si O O O O O O Si O O O O Si O O O O Si O O O O Hf O O Hf O O O O O O O Hf O O O O O O Hf O O O O Hf O O O Hf Hf O O Hf Hf O O O O O O O O Hf O Hf O Hf Hf O Hf O Hf O Hf O Hf Hf O Hf O O Hf O Hf Hf O O Hf O Hf O O Zr Y Zr O O O O O Zr O O O O O O O Y Zr O Zr Zr", "tags": "11101010001001110000010010011111101100010101111100010010000101001011001012222211221111222121212211221211112221111112122212222121211121212221121111111111111111111111111", "positions_angstrom": [[2.39, 5.547, 9.96], [2.322, 6.6, 11.185], [10.238, 1.649, 10.87], [10.174, 3.996, 5.284], [6.148, 1.617, 11.848], [6.128, 1.006, 5.762], [5.706, 1.534, 10.298], [4.032, 7.667, 8.385], [0.287, 7.834, 7.6], [8.171, 8.088, 7.949], [5.76, 0.12, 12.504], [9.475, 1.37, 5.675], [5.433, 10.312, 6.656], [2.928, 4.095, 9.56], [9.948, 8.586, 9.93], [8.639, 10.129, 11.52], [9.619, 8.668, 8.349], [2.504, 10.096, 6.917], [2.319, 4.42, 5.662], [2.261, 8.677, 6.115], [0.765, 8.012, 6.055], [7.002, 6.992, 10.056], [1.303, 0.606, 6.545], [10.314, 9.224, 5.444], [8.707, 7.597, 12.063], [5.412, 8.695, 6.338], [7.575, 3.194, 5.586], [3.657, 5.75, 13.663], [4.99, 9.232, 11.803], [3.91, 3.605, 10.798], [7.214, 7.001, 11.667], [8.74, 1.108, 10.921], [9.987, 4.16, 9.942], [4.936, 7.294, 7.081], [3.756, 3.058, 12.343], [0.413, 3.136, 10.778], [6.409, 2.52, 7.888], [6.594, 1.3, 8.949], [6.242, 6.45, 7.528], [1.722, 3.008, 9.805], [8.523, 5.543, 8.508], [9.625, 8.837, 11.5], [10.264, 0.127, 6.329], [8.109, 1.167, 9.441], [0.486, 3.565, 12.351], [1.501, 9.058, 14.878], [7.076, 5.555, 12.327], [6.094, 8.114, 12.212], [9.132, 2.937, 5.992], [0.816, 5.0, 5.916], [6.099, 10.469, 8.139], [2.391, 8.036, 10.422], [6.217, 2.586, 6.263], [9.75, 4.507, 8.381], [3.637, 6.404, 12.155], [9.269, 3.171, 7.596], [0.504, 5.069, 7.514], [4.152, 6.164, 6.204], [0.719, 6.55, 5.352], [4.649, 9.376, 10.238], [3.755, 4.588, 6.435], [2.991, 1.659, 12.619], [2.544, 9.824, 8.51], [3.454, 4.271, 7.999], [1.008, 6.438, 12.057], [7.463, 6.754, 8.521], [5.386, 2.756, 12.729], [7.73, 1.947, 11.916], [3.888, 0.28, 6.515], [4.923, 3.544, 5.936], [3.384, 8.745, 9.391], [9.679, 10.195, 7.791], [4.028, 0.839, 20.066], [2.816, 2.584, 21.696], [0.09, 2.576, 21.891], [4.22, 7.825, 22.186], [2.848, 0.827, 23.647], [8.1, 0.828, 23.648], [6.875, 4.707, 14.156], [5.882, 0.949, 16.235], [0.084, 6.072, 21.895], [8.094, 4.326, 23.662], [1.765, 4.727, 18.839], [8.479, 3.117, 14.516], [7.959, 0.301, 14.879], [8.756, 3.387, 17.656], [9.467, 4.323, 22.187], [2.844, 4.324, 23.657], [0.409, 0.821, 23.706], [2.01, 7.481, 18.076], [2.807, 6.07, 21.699], [4.331, 5.845, 17.766], [8.057, 6.07, 21.701], [8.014, 6.067, 19.494], [8.067, 2.586, 21.701], [0.091, 9.57, 21.887], [6.378, 10.466, 19.108], [3.824, 7.883, 20.086], [1.558, 2.575, 23.279], [8.097, 7.823, 23.652], [9.374, 8.216, 15.218], [5.655, 7.83, 23.716], [3.194, 6.099, 19.34], [0.187, 0.703, 18.463], [0.419, 9.617, 17.102], [9.304, 4.395, 20.03], [4.22, 4.327, 22.186], [6.809, 2.578, 23.283], [5.336, 9.575, 21.895], [0.566, 2.656, 18.829], [9.126, 0.868, 19.859], [2.186, 0.93, 18.557], [9.401, 7.735, 20.058], [3.99, 4.338, 20.08], [6.122, 8.395, 15.676], [0.405, 7.824, 23.711], [5.651, 4.346, 17.858], [5.66, 0.827, 23.709], [9.472, 7.821, 22.183], [5.653, 4.326, 23.715], [7.702, 9.226, 19.648], [4.226, 0.828, 22.183], [2.845, 7.823, 23.654], [6.804, 6.076, 23.286], [5.341, 2.579, 21.894], [8.095, 2.805, 19.557], [5.333, 6.078, 21.9], [2.875, 9.617, 19.544], [2.814, 9.574, 21.698], [0.05, 4.327, 17.746], [0.058, 8.026, 18.351], [8.082, 5.945, 14.958], [1.557, 9.571, 23.279], [6.754, 7.579, 19.85], [8.066, 9.574, 21.699], [2.633, 2.823, 19.433], [0.403, 4.322, 23.713], [9.477, 0.823, 22.181], [6.807, 9.575, 23.281], [6.755, 4.399, 19.614], [0.312, 9.119, 12.566], [1.553, 6.07, 23.283], [7.061, 5.992, 17.629], [4.98, 0.914, 18.142], [8.534, 8.69, 17.816], [6.643, 2.297, 18.197], [9.974, 10.134, 15.379], [0.511, 7.298, 13.901], [2.412, 10.401, 13.585], [9.511, 1.131, 16.774], [0.857, 9.5, 19.54], [6.352, 3.758, 16.0], [0.512, 4.054, 15.8], [2.645, 6.586, 14.641], [6.011, 10.126, 14.792], [9.715, 6.183, 17.915], [3.583, 9.17, 12.554], [5.129, 5.67, 14.311], [3.903, 10.177, 14.917], [0.594, 1.099, 14.309], [4.087, 2.816, 17.996], [3.97, 9.638, 17.785], [3.231, 8.254, 16.217], [7.761, 7.365, 16.322], [3.212, 4.17, 13.389], [7.686, 2.117, 16.263], [10.469, 3.013, 14.21]]}, "structure_after_r2SCAN": {"cell_angstrom": [10.5, 10.5, 29.0], "elements": "O Si O O Si O O O O O O O Si Si O O Si Si O O Si O O O O O O Si Si O Si Si O Si Si Si O Si O O O Si Si O O O O O Si Si O O Si Si O O O O O O Si O O O O Si O O O O Si O O O O Hf O O Hf O O O O O O O Hf O O O O O O Hf O O O O Hf O O O Hf Hf O O Hf Hf O O O O O O O O Hf O Hf O Hf Hf O Hf O Hf O Hf O Hf Hf O Hf O O Hf O Hf Hf O O Hf O Hf O O Zr Y Zr O O O O O Zr O O O O O O O Y Zr O Zr Zr", "tags": "11101010001001110000010010011111101100010101111100010010000101001011001012222211221111222121212211221211112221111112122212222121211121212221121111111111111111111111111", "positions_angstrom": [[2.288, 5.574, 9.923], [2.26, 6.642, 11.138], [10.291, 1.598, 10.799], [10.174, 3.996, 5.284], [6.235, 1.694, 11.776], [6.128, 1.006, 5.762], [5.708, 1.605, 10.262], [4.032, 7.667, 8.385], [0.287, 7.834, 7.6], [8.171, 8.088, 7.949], [5.852, 0.184, 12.373], [9.475, 1.37, 5.675], [5.433, 10.312, 6.656], [2.932, 4.15, 9.55], [9.976, 8.573, 9.945], [8.575, 10.1, 11.386], [9.619, 8.668, 8.349], [2.504, 10.096, 6.917], [2.319, 4.42, 5.662], [2.261, 8.677, 6.115], [0.765, 8.012, 6.055], [6.853, 7.087, 9.954], [1.303, 0.606, 6.545], [10.314, 9.224, 5.444], [8.597, 7.501, 11.916], [5.412, 8.695, 6.338], [7.575, 3.194, 5.586], [3.724, 5.768, 13.556], [5.035, 9.285, 11.76], [4.021, 3.776, 10.718], [7.106, 6.995, 11.534], [8.784, 1.084, 10.834], [10.018, 4.123, 9.924], [4.936, 7.294, 7.081], [3.894, 3.138, 12.22], [0.445, 3.104, 10.775], [6.409, 2.52, 7.888], [6.594, 1.3, 8.949], [6.242, 6.45, 7.528], [1.793, 3.011, 9.855], [8.523, 5.543, 8.508], [9.502, 8.77, 11.5], [10.264, 0.127, 6.329], [8.124, 1.179, 9.375], [0.481, 3.533, 12.342], [1.8, 9.075, 14.66], [6.92, 5.494, 12.012], [6.106, 8.149, 12.158], [9.132, 2.937, 5.992], [0.816, 5.0, 5.916], [6.099, 10.469, 8.139], [2.39, 8.094, 10.427], [6.217, 2.586, 6.263], [9.75, 4.507, 8.381], [3.595, 6.425, 12.066], [9.269, 3.171, 7.596], [0.504, 5.069, 7.514], [4.152, 6.164, 6.204], [0.719, 6.55, 5.352], [4.625, 9.431, 10.223], [3.755, 4.588, 6.435], [3.203, 1.711, 12.363], [2.544, 9.824, 8.51], [3.454, 4.271, 7.999], [0.954, 6.57, 12.032], [7.463, 6.754, 8.521], [5.526, 2.869, 12.65], [7.818, 1.968, 11.828], [3.888, 0.28, 6.515], [4.923, 3.544, 5.936], [3.388, 8.757, 9.379], [9.679, 10.195, 7.791], [3.879, 1.302, 19.584], [2.807, 3.006, 21.223], [0.082, 2.998, 21.418], [4.212, 8.247, 21.713], [2.84, 1.249, 23.174], [8.091, 1.25, 23.175], [6.931, 4.845, 13.894], [6.235, 1.053, 16.017], [0.075, 6.494, 21.422], [8.085, 4.748, 23.189], [1.715, 5.136, 18.48], [8.415, 3.296, 14.209], [8.106, 0.024, 14.449], [8.799, 3.562, 17.356], [9.458, 4.745, 21.714], [2.835, 4.746, 23.184], [0.401, 1.243, 23.233], [1.908, 7.847, 17.674], [2.799, 6.492, 21.226], [4.248, 6.334, 17.343], [8.049, 6.492, 21.228], [7.951, 6.511, 19.101], [8.058, 3.008, 21.228], [0.082, 9.992, 21.414], [6.25, 10.94, 18.858], [3.735, 8.302, 19.644], [1.549, 2.997, 22.806], [8.088, 8.245, 23.179], [9.839, 8.137, 15.534], [5.647, 8.252, 23.243], [3.096, 6.519, 18.95], [0.163, 1.161, 17.878], [0.351, 10.133, 16.571], [9.29, 4.78, 19.559], [4.211, 4.749, 21.713], [6.8, 3.0, 22.81], [5.328, 9.997, 21.422], [0.628, 3.028, 18.496], [9.065, 1.28, 19.31], [2.176, 1.298, 17.933], [9.377, 8.167, 19.554], [4.036, 4.736, 19.541], [6.011, 8.474, 15.432], [0.397, 8.246, 23.238], [5.53, 4.711, 17.573], [5.651, 1.249, 23.236], [9.463, 8.243, 21.71], [5.644, 4.748, 23.242], [7.63, 9.673, 19.198], [4.217, 1.25, 21.71], [2.836, 8.245, 23.181], [6.795, 6.498, 22.814], [5.332, 3.001, 21.42], [7.971, 3.17, 19.177], [5.325, 6.5, 21.427], [2.747, 10.014, 19.068], [2.806, 9.996, 21.225], [-0.029, 4.738, 17.562], [-0.074, 8.46, 17.684], [8.114, 6.226, 14.535], [1.548, 9.993, 22.806], [6.699, 8.018, 19.444], [8.058, 9.996, 21.226], [2.654, 3.143, 18.966], [0.394, 4.744, 23.24], [9.468, 1.245, 21.708], [6.798, 9.997, 22.808], [6.717, 4.826, 19.253], [-0.085, 9.072, 12.818], [1.544, 6.492, 22.81], [6.956, 6.313, 17.25], [4.916, 1.231, 17.661], [8.352, 9.138, 17.376], [6.505, 2.723, 17.883], [10.084, 10.158, 14.731], [0.708, 7.165, 14.032], [2.677, 10.633, 13.632], [9.712, 1.718, 15.919], [0.728, 9.958, 18.954], [6.383, 4.034, 15.742], [0.401, 4.457, 15.567], [2.74, 6.52, 14.603], [6.126, 10.202, 14.546], [9.514, 6.546, 17.534], [3.765, 9.205, 12.696], [5.208, 5.839, 14.138], [4.121, 10.692, 14.904], [0.834, 1.164, 13.981], [4.026, 3.166, 17.472], [3.996, 9.904, 17.464], [3.577, 8.198, 16.029], [7.808, 7.551, 15.984], [3.327, 4.18, 13.321], [7.722, 2.464, 15.998], [10.454, 3.05, 14.244]]}, "run_times": ["melt and quench of 2 cells with the learned potential PET-MAD, 64 runs (167 atoms): 2,131 to 6,857 s each on 4 vCPUs (AMD EPYC, Intel Xeon).", "r²SCAN relaxation, 127 runs (167 atoms): 118 to 1,053 s each on 16 vCPUs (AMD EPYC, Intel Xeon).", "HSE06 single point, 4 runs (167 atoms): 379 to 1,100 s each on 16 vCPUs (AMD EPYC)."]}